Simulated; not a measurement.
{"formula": "HfZrBiP", "space_group": "P-6m2", "property": "optical response and colour of a metal", "method": {"name": "r²SCAN", "program": "dft", "known_error": "In our tests on 21 metals, its reflectance near 633 nm missed the measured one by 4 percentage points in the median, but by 19 to 28 in copper, TiN and AuAl₂, and in an earlier test by 38 in VN."}, "notes": ["The spectrum is that of independent particles, without local fields or spin–orbit coupling. The free electrons' damping isn't calculated, but taken as 0.1 eV. The transitions between bands are smeared by 0.1 eV, and their lifetimes, which would smooth peaks and dips, are left out.", "A reflectance is a flat surface's at normal incidence, and the colour is that of its mirror reflection in daylight. They and ε are means over polarisations. The film is free-standing and has that mean ε, and the sunlight is AM1.5G. The sphere is far smaller than the wavelength, and a value for a range is a mean over photon energy. The dip is the lowest clear local minimum from 390 to 750 nm, and its place is only rough.", "The lowest plasmon is taken as the first energy at which ε₁ rises through zero with an ε₂ under 2, or under 5 if that zero is sharp. The strongest peak of energy loss can lie far higher. Over 8 eV ε₁ often grazes zero, so the plasmon can be many eV wide, and another zero could have counted. Its energy hasn't been tested against measurement."], "structure": {"cell": {"a": 3.853, "c": 13.461}, "sites": [["Hf", "2g", 0, 0, 0.3498], ["Zr", "2h", "1/3", "2/3", 0.1529], ["Bi", "1a", 0, 0, 0], ["Bi", "1d", "1/3", "2/3", 0.5], ["P", "2i", "2/3", "1/3", 0.2538]], "relaxed_in": "r²SCAN", "starting_structure": "a calculated one from the Open Quantum Materials Database"}, "values": {"unscreened_plasma_energy_of_free_electrons_eV": 2.42, "least_unscreened_plasma_energy_over_polarisations_eV": 2.23, "polarisation_of_plasmon_and_onset": "across c", "lowest_plasmon_eV": 18.36, "interband_onset_eV": null, "reflectance_percent": {"450 nm": 44, "550 nm": 46, "633 nm": 47, "650 nm": 47}, "permittivity_at_633_nm": {"ε1": 5.2, "ε2": 17}, "dip_in_reflectance": {"wavelength_nm": 460, "reflectance_percent": 44}, "interband_ε2": {"0.5 eV": 54, "0.75 eV": 44, "1 eV": 33, "1.25 eV": 27, "1.5 eV": 22, "2 eV": 17, "3 eV": 16, "5 eV": 8.9}, "colour_CIELAB": {"L*": 73, "a*": 0, "b*": 1, "C*": 2}, "sunlight_absorbed_by_an_opaque_piece_percent": 48, "daylight_through_a_10_nm_film_percent": 27, "width_of_hyperbolic_range_eV": 0.0, "absorption_of_a_small_sphere_in_water_um2_per_um3": {"400 to 700 nm": 12, "700 to 1350 nm": 5.6}, "mean_interband_ε2_from_800_to_2500_nm": 35}, "ground_state": {"method": "r²SCAN", "program": "dft", "energy_above_hull_meV_per_atom": 0, "magnetic_order": "none"}, "notes_on_the_results": {"notes": ["The free electrons' plasma energy is 2.42 eV (2.5 across c and 2.2 along c). The plasmon is given for light polarised across c, where the crystal conducts best. That polarisation's ε₁ first rises through zero at 0.47 eV, but with an ε₂ of 62 that is too damped to count as a plasmon. The lowest zero that is sharp, or has little loss, is the plasmon at 18.36 eV.", "Up to 8 eV, the mean ε₂ of the transitions between bands has a local peak of 21 at 3.3 eV. For light polarised across c, the ε₂ of the transitions between bands is already over 1 at 0.3 eV, the lowest energy that is looked at, so no onset is given. A clear window, in which it stays under 1 just above the plasmon, is looked for only where the plasmon lies under 5 eV.", "The absorption of a small sphere of it in water has no strong, clear peak between 0.5 and 5 eV, but rises to 56 μm² per μm³ by 5 eV. The sphere's plasmon needs ε₁ near −3.5 and a small ε₂.", "From 3.33 eV to 3.93 eV, ε₁ is negative for one polarisation and positive for another, and that is the widest of several such stretches. But to count as hyperbolic it has to be larger in size than ε₂ in both, and no such range is 0.05 eV wide. Within that stretch it comes nearest at 3.45 eV, where ε is −2.2 + 18i across c and 2.1 + 17i along c."]}, "run_times": {"this_property": ["r²SCAN single point with independent-particle optics (8 atoms, 484 k-points, 70 empty bands): 36 min on 4 vCPUs (AMD EPYC)."]}}